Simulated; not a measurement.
{"series": "Y on Al's site in different crystals", "what_changes": "the host, in order of its band gap", "about": "These values are gathered from the members' own records, and the series may have further members that aren't given here. A pair of members is compared in the methods that have both. The methods disagree on it if two put it in opposite orders, each by more than any stated margin, and it's otherwise too close to tell if one is within that margin. Signs are counted likewise. A percentage is null where the mean size is within the margin. Agreement between methods doesn't show that they're right.", "quantities": [{"quantity": "the donor level, at which it stops being positive, in eV below the conduction-band bottom", "methods_and_checks": ["Each member is one guest atom in a supercell at one k-point, corrected for the cell's size, and usually by a larger cell in r²SCAN, which in narrow gaps has four. With VASP its structures were searched for in PBEsol and relaxed in r²SCAN, with rVV10 where that is named. The hybrids HSE06 and DD-RSH-CAM, in our DFT code, start mainly from those and from each other's, and r²SCAN's levels are set against HSE06's band edges, so the three aren't independent. Spin–orbit coupling is left out. Where an element has several sites, members may be on different ones. A value that isn't settled is left out, and the members' own records have further doubts. On 104 measured levels r²SCAN was 14% of the gap off on average, which passed our mark. It missed on 3d metals on a site and in Ge. On 105 measured levels HSE06 was 13% of the gap off on average, which passed our mark. It missed on 3d metals on a site, on interstitials and in Ge. On 98 measured levels DD-RSH-CAM was 16% of the gap off on average, which passed our mark. It missed on 3d metals on a site, on interstitials, in Ge, on single acceptors, on interstitial hydrogen and on 3d metals. The tests of the method as it's run here weren't blind: the calculation, and our rules for which values count, were refined after results on those cases had been seen, though nothing was fitted to them. In earlier blind tests against measurement, all three passed our mark on hydrogen and missed it on single donors, and r²SCAN passed it on 3d metals and missed it on single acceptors. A level in the gap is never negative, so the tally of signs says nothing here."], "members": [{"member": "In3AlAs4 (P-43m)", "note": "None was found in each method."}, {"member": "GaAlSb2 (P-4m2)", "note": "None was found in each method."}, {"member": "Al2SbAs (P-4m2)", "note": "None was found in each method."}, {"member": "Ga7AlAs8 (F-43m)", "note": "None was found in each method."}, {"member": "Al4Sb3As (P-43m)", "note": "None was found in each method."}, {"member": "Ga3AlAs4 (P-43m)", "note": "None was found in each method."}, {"member": "GaAlAs2 (P-4m2)", "note": "None was found in each method."}, {"member": "InAl3As4 (P-43m)", "note": "None was found in each method."}, {"member": "Ga3AlP4 (P-43m)", "note": "None was found in each method."}, {"member": "InAlP2 (P-4m2)", "note": "None was found in each method."}, {"member": "AlP (F-43m)", "note": "None is counted, though there may be one, in r²SCAN. It isn't settled in HSE06. It has no larger supercell.", "DD-RSH-CAM": 2.24}, {"member": "GaAl3P4 (P-43m)", "note": "None was found in each method."}, {"member": "InAl3P4 (P-43m)", "note": "None was found in each method."}, {"member": "InAl7N8 (Cm)", "note": "It rests on a trapped carrier's orbital in r²SCAN. None is counted, though there may be one, in HSE06.", "r²SCAN": 4.25, "DD-RSH-CAM": 4.67}, {"member": "Al7BN8 (Cm)", "note": "It is (+2/0) in each method.", "r²SCAN": 3.96, "HSE06": 3.95, "DD-RSH-CAM": 4.15}, {"member": "LaAlO3 (R-3c)", "note": "It rests on a trapped carrier's orbital in r²SCAN. It has no larger supercell.", "r²SCAN": 4.64, "HSE06": 5.16, "DD-RSH-CAM": 5.32}, {"member": "GaAl7N8 (Cm)", "note": "It rests on a trapped carrier's orbital in r²SCAN. It isn't settled in HSE06.", "r²SCAN": 4.82, "DD-RSH-CAM": 5.28}, {"member": "ScAl7N8 (Cm)", "note": "None is counted, though there may be one, in r²SCAN. It isn't settled in HSE06 and DD-RSH-CAM."}, {"member": "AlN (P6_3mc)", "note": "It rests on a trapped carrier's orbital in r²SCAN. It isn't settled in HSE06.", "r²SCAN": 5.12, "DD-RSH-CAM": 5.64}, {"member": "MgAl2O4 (Fd-3m)", "note": "It rests on a trapped carrier's orbital in r²SCAN. It isn't settled in HSE06.", "r²SCAN": 6.35, "DD-RSH-CAM": 7.77}, {"member": "Al2O3 (R-3c)", "note": "It rests on a trapped carrier's orbital in r²SCAN.", "r²SCAN": 6.91, "HSE06": 7.75, "DD-RSH-CAM": 8.28}, {"member": "AlF3 (R-3c)", "note": "It rests on a trapped carrier's orbital in r²SCAN.", "r²SCAN": 8.6, "HSE06": 10.38, "DD-RSH-CAM": 12.16}], "agreement": {"margin": 0.05, "all methods": {"on_each_member's_sign": {"agree": 8, "disagree": 0}, "on_each_pair's_order": {"agree": 27, "disagree": 0, "too_close_to_tell": 1}}, "r²SCAN against DD-RSH-CAM": {"on_each_member's_sign": {"agree": 8, "disagree": 0}, "on_each_pair's_order": {"agree": 27, "disagree": 0, "too_close_to_tell": 1}, "mean_difference": -1.08, "mean_absolute_difference_as_percent_of_the_mean_size": 16.2, "mean_absolute_difference_in_changes_between_members_as_percent_of_their_mean_size": 38.4}, "HSE06 against DD-RSH-CAM": {"on_each_member's_sign": {"agree": 4, "disagree": 0}, "on_each_pair's_order": {"agree": 6, "disagree": 0}, "mean_difference": -0.667, "mean_absolute_difference_as_percent_of_the_mean_size": 8.9, "mean_absolute_difference_in_changes_between_members_as_percent_of_their_mean_size": 19.2}}}, {"quantity": "the acceptor level, at which it turns negative, in eV above the valence-band top", "methods_and_checks": ["Each member is one guest atom in a supercell at one k-point, corrected for the cell's size, and usually by a larger cell in r²SCAN, which in narrow gaps has four. With VASP its structures were searched for in PBEsol and relaxed in r²SCAN, with rVV10 where that is named. The hybrids HSE06 and DD-RSH-CAM, in our DFT code, start mainly from those and from each other's, and r²SCAN's levels are set against HSE06's band edges, so the three aren't independent. Spin–orbit coupling is left out. Where an element has several sites, members may be on different ones. A value that isn't settled is left out, and the members' own records have further doubts. On 104 measured levels r²SCAN was 14% of the gap off on average, which passed our mark. It missed on 3d metals on a site and in Ge. On 105 measured levels HSE06 was 13% of the gap off on average, which passed our mark. It missed on 3d metals on a site, on interstitials and in Ge. On 98 measured levels DD-RSH-CAM was 16% of the gap off on average, which passed our mark. It missed on 3d metals on a site, on interstitials, in Ge, on single acceptors, on interstitial hydrogen and on 3d metals. The tests of the method as it's run here weren't blind: the calculation, and our rules for which values count, were refined after results on those cases had been seen, though nothing was fitted to them. In earlier blind tests against measurement, all three passed our mark on hydrogen and missed it on single donors, and r²SCAN passed it on 3d metals and missed it on single acceptors. A level in the gap is never negative, so the tally of signs says nothing here."], "members": [{"member": "In3AlAs4 (P-43m)", "note": "None was found in each method."}, {"member": "GaAlSb2 (P-4m2)", "note": "None was found in each method."}, {"member": "Al2SbAs (P-4m2)", "note": "None was found in each method."}, {"member": "Ga7AlAs8 (F-43m)", "note": "None was found in each method."}, {"member": "Al4Sb3As (P-43m)", "note": "None was found in each method."}, {"member": "Ga3AlAs4 (P-43m)", "note": "None was found in each method."}, {"member": "GaAlAs2 (P-4m2)", "note": "None was found in each method."}, {"member": "InAl3As4 (P-43m)", "note": "None was found in each method."}, {"member": "Ga3AlP4 (P-43m)", "note": "None was found in each method."}, {"member": "InAlP2 (P-4m2)", "note": "None was found in each method."}, {"member": "AlP (F-43m)", "note": "None was found in DD-RSH-CAM. None is counted, though there may be one, in r²SCAN. It isn't settled in HSE06. It has no larger supercell."}, {"member": "GaAl3P4 (P-43m)", "note": "None was found in each method."}, {"member": "InAl3P4 (P-43m)", "note": "None was found in each method."}, {"member": "InAl7N8 (Cm)", "note": "None is counted, though there may be one, in each method."}, {"member": "Al7BN8 (Cm)", "note": "None is counted, though there may be one, in r²SCAN. It isn't settled in HSE06 and DD-RSH-CAM."}, {"member": "LaAlO3 (R-3c)", "note": "None was found in r²SCAN and HSE06. None is counted, though there may be one, in DD-RSH-CAM. It has no larger supercell."}, {"member": "GaAl7N8 (Cm)", "note": "None is counted, though there may be one, in r²SCAN and DD-RSH-CAM. It isn't settled in HSE06."}, {"member": "ScAl7N8 (Cm)", "note": "None is counted, though there may be one, in r²SCAN. It isn't settled in HSE06.", "DD-RSH-CAM": 5.96}, {"member": "AlN (P6_3mc)", "note": "None was found in r²SCAN and DD-RSH-CAM. It isn't settled in HSE06."}, {"member": "MgAl2O4 (Fd-3m)", "note": "None was found in r²SCAN. It isn't settled in HSE06.", "DD-RSH-CAM": 8.95}, {"member": "Al2O3 (R-3c)", "note": "It is (0/−2) in DD-RSH-CAM. None was found in r²SCAN and HSE06.", "DD-RSH-CAM": 9.52}, {"member": "AlF3 (R-3c)", "note": "None was found in each method."}]}, {"quantity": "formation energy from the elements at 0 K, with the Fermi level in mid-gap, in eV", "methods_and_checks": ["The guest comes from its element at 0 K, and any atom that it replaces returns to its own, so no compound limits their chemical potentials. The Fermi level is in the middle of HSE06's gap, and each method has its own lowest charge there. The elements have r²SCAN's structures and magnetic orders in each method, but for weak moments and moves worth under 0.05 eV, and any change that r²SCAN found in a larger supercell is added in each. Unless it's noted otherwise, the r²SCAN and rev-vdW-DF2 values are VASP's, shifted by our DFT code's difference from it on single points in r²SCAN. The HSE06 value comes from the same code and supercells as its levels, with no dispersion forces. The rev-vdW-DF2 value comes from single points in VASP on r²SCAN's structures and spins, at each charge within 0.5 eV of the lowest in r²SCAN. HSE06's and rev-vdW-DF2's formation energies haven't been checked against measurements."], "members": [{"member": "In3AlAs4 (P-43m)", "note": "HSE06's value rests on elemental Y, and a hybrid is poorly suited to a metal with partly filled d bands.", "r²SCAN+rVV10": -0.79, "HSE06": -0.69, "rev-vdW-DF2": -0.35}, {"member": "GaAlSb2 (P-4m2)", "note": "HSE06's value rests on elemental Y, and a hybrid is poorly suited to a metal with partly filled d bands.", "r²SCAN+rVV10": -0.06, "HSE06": 0.03, "rev-vdW-DF2": 0.28}, {"member": "Al2SbAs (P-4m2)", "note": "HSE06's value rests on elemental Y, and a hybrid is poorly suited to a metal with partly filled d bands.", "r²SCAN+rVV10": -0.44, "HSE06": -0.34, "rev-vdW-DF2": -0.09}, {"member": "Ga7AlAs8 (F-43m)", "note": "HSE06's value rests on elemental Y, and a hybrid is poorly suited to a metal with partly filled d bands.", "r²SCAN": -0.01, "HSE06": 0.07, "rev-vdW-DF2": 0.3}, {"member": "Al4Sb3As (P-43m)", "note": "HSE06's value rests on elemental Y, and a hybrid is poorly suited to a metal with partly filled d bands.", "r²SCAN+rVV10": -0.37, "HSE06": -0.29, "rev-vdW-DF2": -0.02}, {"member": "Ga3AlAs4 (P-43m)", "note": "HSE06's value rests on elemental Y, and a hybrid is poorly suited to a metal with partly filled d bands.", "r²SCAN": -0.03, "HSE06": 0.04, "rev-vdW-DF2": 0.31}, {"member": "GaAlAs2 (P-4m2)", "note": "HSE06's value rests on elemental Y, and a hybrid is poorly suited to a metal with partly filled d bands.", "r²SCAN": -0.13, "HSE06": -0.07, "rev-vdW-DF2": 0.2}, {"member": "InAl3As4 (P-43m)", "note": "HSE06's value rests on elemental Y, and a hybrid is poorly suited to a metal with partly filled d bands.", "r²SCAN": -0.51, "HSE06": -0.46, "rev-vdW-DF2": -0.15}, {"member": "Ga3AlP4 (P-43m)", "note": "HSE06's value rests on elemental Y, and a hybrid is poorly suited to a metal with partly filled d bands.", "r²SCAN": 0.31, "HSE06": 0.33, "rev-vdW-DF2": 0.55}, {"member": "InAlP2 (P-4m2)", "note": "HSE06's value rests on elemental Y, and a hybrid is poorly suited to a metal with partly filled d bands.", "r²SCAN": -0.51, "HSE06": -0.5, "rev-vdW-DF2": -0.21}, {"member": "AlP (F-43m)", "note": "HSE06's value rests on elemental Y, and a hybrid is poorly suited to a metal with partly filled d bands. It has no larger supercell.", "r²SCAN": 0.05, "HSE06": 0.06, "rev-vdW-DF2": 0.29}, {"member": "GaAl3P4 (P-43m)", "note": "HSE06's value rests on elemental Y, and a hybrid is poorly suited to a metal with partly filled d bands.", "r²SCAN": 0.1, "HSE06": 0.1, "rev-vdW-DF2": 0.35}, {"member": "InAl3P4 (P-43m)", "note": "HSE06's value rests on elemental Y, and a hybrid is poorly suited to a metal with partly filled d bands.", "r²SCAN": -0.3, "HSE06": -0.31, "rev-vdW-DF2": -0.03}, {"member": "Al7BN8 (Cm)", "note": "HSE06's value rests on elemental Y, and a hybrid is poorly suited to a metal with partly filled d bands.", "r²SCAN": 1.23, "HSE06": 1.13, "rev-vdW-DF2": 1.4}, {"member": "LaAlO3 (R-3c)", "note": "HSE06's value rests on elemental Y, and a hybrid is poorly suited to a metal with partly filled d bands. It has no larger supercell.", "r²SCAN": 1.85, "HSE06": 1.6, "rev-vdW-DF2": 1.84}, {"member": "AlN (P6_3mc)", "r²SCAN": 1.48, "rev-vdW-DF2": 1.53}, {"member": "MgAl2O4 (Fd-3m)", "r²SCAN": 0.83, "rev-vdW-DF2": 0.94}, {"member": "Al2O3 (R-3c)", "note": "HSE06's value rests on elemental Y, and a hybrid is poorly suited to a metal with partly filled d bands.", "r²SCAN": 1.14, "HSE06": 1.01, "rev-vdW-DF2": 1.28}, {"member": "AlF3 (R-3c)", "note": "HSE06's value rests on elemental Y, and a hybrid is poorly suited to a metal with partly filled d bands.", "r²SCAN": -0.9, "HSE06": -0.94, "rev-vdW-DF2": -1.04}], "agreement": {"margin": 0.1, "all methods": {"on_each_member's_sign": {"agree": 10, "disagree": 1, "too_close_to_tell": 8}, "on_each_pair's_order": {"agree": 143, "disagree": 0, "too_close_to_tell": 20}}, "HSE06 against rev-vdW-DF2": {"on_each_member's_sign": {"agree": 8, "disagree": 0, "too_close_to_tell": 9}, "on_each_pair's_order": {"agree": 118, "disagree": 0, "too_close_to_tell": 18}, "mean_difference": -0.244, "mean_absolute_difference_as_percent_of_the_mean_size": 49.9, "mean_absolute_difference_in_changes_between_members_as_percent_of_their_mean_size": 9.8}, "r²SCAN against rev-vdW-DF2": {"on_each_member's_sign": {"agree": 9, "disagree": 1, "too_close_to_tell": 5}, "on_each_pair's_order": {"agree": 94, "disagree": 0, "too_close_to_tell": 11}, "mean_difference": -0.197, "mean_absolute_difference_as_percent_of_the_mean_size": 31.3, "mean_absolute_difference_in_changes_between_members_as_percent_of_their_mean_size": 18.3}, "r²SCAN+rVV10 against rev-vdW-DF2": {"on_each_member's_sign": {"agree": 1, "disagree": 0, "too_close_to_tell": 3}, "on_each_pair's_order": {"agree": 5, "disagree": 0, "too_close_to_tell": 1}, "mean_difference": -0.37, "mean_absolute_difference_as_percent_of_the_mean_size": 200.0, "mean_absolute_difference_in_changes_between_members_as_percent_of_their_mean_size": 15.3}}}]}